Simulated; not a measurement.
{"formula": "Cs2SnI6", "space_group": "Fm-3m", "property": "the optical frequencies, with the atoms that move in each", "method": {"name": "lattice dynamics at Γ, starting from the crystal as relaxed in rVV10", "program": "VASP 6.6.1", "run_in": "rVV10", "as_run": ["VASP calculated the vibrations at Γ from displacements in rVV10, for the relaxed crystal."], "in_general": "The harmonic frequencies at the zone centre of the primitive cell are calculated in the ground state's own method and magnetic order, for a metal or an insulator. They leave out the longitudinal shift, anharmonicity and the rest of the zone, so they can't show that a crystal is stable. Against 15 or more crystals' measurements, r²SCAN's and HSE06's highest frequency was typically 2 or 3% off, more if soft. Our DFT code gives the force constants, or VASP the forces on displaced atoms, from which our own scripts take them. The scripts impose the crystal's symmetry and the acoustic sum rule, and find the modes."}, "notes": ["VASP calculated the vibrations at Γ from displacements in rVV10, for the relaxed crystal."], "caution": "Some of these results are doubtful; see the notes after them.", "values": {"lowest_optical_vibration_at_Γ_in_cm⁻¹": -8, "highest_vibration_at_Γ_without_the_longitudinal_shift_in_cm⁻¹": 144}, "structure": {"cell": {"a": 11.657}, "sites": [["Cs", "8c", 0.25, 0.25, 0.25], ["Sn", "4a", 0, 0, 0], ["I", "24e", 0.252, 0, 0]], "relaxed_in": "rVV10", "starting_structure": "a measured one from the Crystallography Open Database"}, "notes_on_the_results": {"notes": ["Optical vibrations at Γ in cm⁻¹, each with the element that has the largest share of its kinetic energy: 8i (×3, 100% I), 38 (×3, 90% Cs), 44 (×3, 73% Cs), 47 (×3, 100% I), 72 (×3, 90% I), 76 (×3, 83% I), 85 (×2, 100% I), 111 (100% I), 144 (×3, 70% Sn).", "The lowest frequency is too near zero to tell whether the crystal would distort, since for such a vibration a real one under 20 cm⁻¹ can't be told from an imaginary one.", "With an imaginary vibration, no element's frequency in step with its copies is given, nor the root mean square of all."], "on_the_method": {"caveats": ["The lowest frequency is too near zero to tell whether the crystal would distort, since for such a vibration a real one under 20 cm⁻¹ can't be told from an imaginary one."]}}, "run_times": {"this_calculation": ["VASP, rVV10 forces in one displaced cell for Γ phonons, 5 runs (9 atoms, 6×6×6 k-mesh): 16 to 45 min each on 4 vCPUs (AMD EPYC), summing to 2.1 h."]}}